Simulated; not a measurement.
{"material": "amorphous Si₅₈B₂₃P₁₉ oxide", "nominal_atomic_percent": {"B": 7.72, "O": 66.44, "P": 6.38, "Si": 19.46}, "how_its_cells_were_made": "The learned potential PET-MAD-S 1.6 cooled 6 melts of about 99 atoms (starting temperature 4300 to 4500 K) at 120 K/ps, with its pressure corrected to DFT's, to 45% of their starting temperature, and then to 300 K in a few ps. VASP, in r²SCAN+rVV10 without spin, then relaxed each glass's atoms and volume at 0 K. Springs kept the hot anions from pairing. So fast a quench leaves more disorder than a real glass has, and the composition may really crystallise or unmix.", "caution": "Some of these results are doubtful; see the notes after them.", "cells": 6, "density": {"method": "The volume that VASP's r²SCAN+rVV10 gave after the learned potential's quench.", "known_error": "It was 4% from the measured density (root mean square) in 45 oxide glasses and dense films.", "g_per_cm3": 2.21}, "thermal_conductivity": {"method": "Calculated by the harmonic theory of Allen and Feldman, in r²SCAN+rVV10 without spin, by our plane-wave PAW DFT code. That relaxed each cell's atoms again at its volume, to 0.003 eV/Å, and found its force constants by perturbation theory, at 500 eV and Γ. They were interpolated to 4×4×4 wavevectors, with the long-ranged forces of the Born charges. A mode's diffusivity sums its couplings to the others by the heat flux, and we gave that sum's delta function a Gaussian's standard deviation of 1.6 to 1.7 meV, which is four spacings of the lower half of the modes. The modes have Bose–Einstein statistics, and the structure is frozen at every temperature. Anharmonicity, the long free paths of sound waves, any electrons' heat and a film's interfaces are left out.", "known_error": "It usually reads low, and it failed its check on films. For about 55 bulk oxide glasses at room temperature, it gave a median 0.8 of the measured value, and 0.65 to 1.1 for eight in ten. About a quarter of those were measured as diffusivities, which we multiplied by our own heat capacities. For 19 oxide and nitride films the median was 0.8 too, but that range was 0.5 to 1.6, and it predicted the changes between one laboratory's films no better than assuming none. In–Zn and In–Ga–Zn oxides read 0.45 to 0.75, and no oxide of Hf or Zr could be checked. Other temperatures are nearly unchecked, and the cold values can be much lower still, as Si₃N₄'s was at 100 K.", "numerical_tests": "In tests on three to fourteen oxide cells each, other k-points, a higher cutoff or HSE06 moved the value at 300 K by under 2%. Twice the atoms moved Al₂O₃'s by 2%, and SiO₂'s by −1 ± 8%. VASP's force constants, with our own sum, agreed within 3% in two cells.", "cautions": ["Some of these results are doubtful; see the notes after them."], "at_300_k_w_per_m_k": 0.724, "its_standard_error_over_the_cells": 0.02, "by_cell_at_300_k_w_per_m_k": {"1": 0.759, "2": 0.693, "3": 0.663, "4": 0.661, "5": 0.801, "6": 0.769}, "thermal_diffusivity_at_300_k_mm2_per_s": 0.435, "by_temperature_w_per_m_k": {"100 K": 0.365, "150 K": 0.501, "200 K": 0.598, "250 K": 0.669, "300 K": 0.724, "400 K": 0.802, "500 K": 0.853, "600 K": 0.887}, "notes_on_the_results": {"cautions": ["In cell 6, some interpolated modes away from Γ are imaginary, and are left out."]}}, "minimum_thermal_conductivity": {"method": "Cahill and Pohl's formula, for comparison, with the speeds of sound from Voigt's averages of VASP's r²SCAN+rVV10 elastic constants. For those a learned potential proposed how the ions follow a strain.", "known_error": "For about 75 oxides and nitrides, the value at 300 K was a median 1.0 times the measured one, and 0.7 to 1.6 for eight in ten. Such cells' Young's moduli average about a fifth under the measured ones, so the speeds are probably a tenth low.", "longitudinal_and_transverse_speeds_km_per_s": [4.96, 2.93], "at_300_k_w_per_m_k": 0.92, "at_high_temperature_w_per_m_k": 1.0}, "thermodynamics": {"method": "Our harmonic sums over the same r²SCAN+rVV10 modes of our DFT code, at constant volume.", "known_error": "They weren't checked against measurements. They leave out anharmonicity, expansion, the glass transition and the configurational entropy.", "heat_capacity_j_per_g_k": {"100 K": 0.276, "150 K": 0.423, "200 K": 0.551, "250 K": 0.66, "300 K": 0.754, "400 K": 0.901, "500 K": 1.0, "600 K": 1.08}, "vibrational_entropy_at_300_k_j_per_k_and_mole_of_atoms": 14.0, "zero_point_energy_mev_per_atom": 110.0}, "vibrations": {"method": "Our sums over the same harmonic r²SCAN+rVV10 modes and Allen–Feldman diffusivities of our DFT code, with the cells pooled. A participation ratio is 1 where all atoms share a mode's energy equally.", "known_error": "They weren't checked against measurements. In four cells of various glasses, VASP's wavenumbers agreed within about 5 cm⁻¹ (root mean square). So small a cell describes the lowest band poorly, and overstates a localised mode's participation ratio.", "columns": ["per cent of the modes", "their mean diffusivity in mm²/s", "per cent of the conductivity at 300 K", "their mean participation ratio at Γ", "per cent of the infrared intensity at Γ, by the Born charges of every cell"], "by_wavenumber_per_cm": {"0 to 100": [7.1, 0.76, 21.4, 0.47, 0.1], "100 to 200": [11.0, 0.581, 24.6, 0.44, 0.2], "200 to 300": [10.0, 0.526, 18.9, 0.45, 0.6], "300 to 400": [11.5, 0.4, 14.7, 0.45, 2.8], "400 to 500": [11.0, 0.298, 9.2, 0.46, 7.9], "500 to 600": [6.6, 0.207, 3.2, 0.34, 3.9], "600 to 700": [6.2, 0.237, 2.8, 0.27, 3.6], "700 to 800": [6.0, 0.261, 2.4, 0.28, 3.5], "800 to 900": [5.1, 0.124, 0.8, 0.19, 4.7], "900 to 1000": [4.6, 0.087, 0.4, 0.14, 10.8], "1000 to 1100": [6.3, 0.172, 0.7, 0.17, 24.8], "1100 to 1200": [6.1, 0.227, 0.7, 0.19, 13.6], "1200 to 1300": [2.9, 0.146, 0.2, 0.1, 7.2], "1300 to 1400": [3.3, 0.162, 0.1, 0.08, 9.5], "1400 to 1500": [1.7, 0.158, 0.1, 0.06, 5.2], "1500 to 1600": [0.3, 0.095, 0.0, 0.04, 1.3], "1600 to 1700": [0.1, 0.026, 0.0, 0.02, 0.2], "2000 to 2100": [0.1, 0.011, 0.0, 0.02, 0.2]}}, "dielectric_response": {"method": "Perturbation theory in r²SCAN+rVV10 by our DFT code, on a shifted 2×2×2 mesh, with the ions' part from the harmonic modes at Γ. One soft mode can dominate that part in a cell, so these are medians over every cell.", "known_error": "These weren't themselves checked against measurements. In 356 oxide cells both constants were a median 2% above those of a method in VASP, whose static constant erred by about 25% against measured oxides. That one was 1.6 to 1.8 times too high for five of nine films with much La or Zr, and only 0.4 to 0.6 of the four highest measured constants, those of Nb₂O₅, SrTa₂O₆, LaLuO₃ and a bismuth borate.", "electronic_dielectric_constant": 2.16, "static_dielectric_constant": 3.89, "mean_born_charges_e": {"B": 2.28, "O": -1.55, "P": 3.37, "Si": 3.28}}, "notes_on_the_results": {"caution": ["In these cells, as last relaxed in r²SCAN+rVV10 by our DFT code, boron has only two neighbours within 2 Å at 1 of 46 sites. The learned potential's fast quench often leaves such atoms, which a real glass needn't have. In r²SCAN+rVV10, cells with them typically have a harmonic mode at 1,800 to 2,100 cm⁻¹, which cells without them lack."]}, "run_times": ["r²SCAN+rVV10 relaxation, perturbation theory with a field and Allen–Feldman sums in our DFT code, 6 runs (98 to 101 atoms): 369 to 490 s each on 16 vCPUs (AMD EPYC)."]}